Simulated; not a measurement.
{"material": "amorphous Hf₈₆La₁₄ oxynitride with 6% N", "family": "amorphous high-κ oxides", "design": {"base": "Hf", "second": "La", "second_percent": 14, "third": null, "third_percent": 0, "fourth": null, "fourth_percent": 0, "nitrogen": 6}, "nominal_atomic_percent": {"Hf": 29.93, "La": 4.87, "N": 3.91, "O": 61.29}, "method": "The learned potential PET-MAD-S 1.6 cooled 6 melts of about 100 atoms (starting temperature 4300 to 4500 K) at 94 to 300 K/ps, with its pressure corrected to DFT's, to 45% of their starting temperature, and then to 300 K in a few ps. r²SCAN+rVV10 then relaxed each glass's atoms and volume at 0 K. Springs kept the hot anions from pairing. So fast a quench leaves more disorder than a real glass has, and the composition may really crystallise or unmix. VASP then calculated the cells in r²SCAN+rVV10 at one k-point, without spin. A cell counts as relaxed if no force is over 0.15 eV/Å. A learned potential proposes how the ions follow a strain or a field, and directions in which it slides are pinned. That can leave one cell's modulus a fifth too high. The moduli are Voigt's averages, an upper bound. Neighbours are counted within 1.32 times the cation's usual distance to its three nearest anions, and their means are over the cations. The mean bond length averages each kind of bond's median. The formation energy is from the elements' crystals and molecules, whose runs had their own cutoff and k-meshes, with no correction. The electrons' responses are plain r²SCAN's. The spectrum is of independent electrons on a finer mesh, with the empty bands raised by HSE06's shift. Tauc's line is fitted where α is 30,000 to 200,000 per cm, and no gap is given where it ends well below the cells' lowest transitions. The index is at 633 nm, from ε∞ in a finite field, with that spectrum's dispersion.", "check_against_measurements": {"summary": "Against measurements on dense films and bulk glasses of oxides and oxynitrides, this method's mean error, and its root-mean-square error in a change, were: density 1% low and 5% (45 cases); Young's modulus 18% low and 21% (29 cases); index 1% high and 3% (34 cases); dielectric constant κ 3% low and 37% (76 cases); Tauc gap 13% low and 23% (31 cases, and 1 with no value). Over amorphous materials of all sorts, they were 1% high and 2% for 50 bond lengths, and 1% high and 13% for 53 coordination numbers. No formation energy or thermal conductivity was compared.", "properties": {"density": {"bar": "met", "least_change_taken_as_resolved": "12%"}, "Young's modulus": {"bar": "missed, with an error in a change of 21% (23% among films), against a bar of 11% and 64% for predicting no change", "least_change_taken_as_resolved": "26%"}, "refractive index": {"bar": "missed, with an error in a change of 4.1% among films, against a bar of 3.5% and 19% for predicting no change", "least_change_taken_as_resolved": "7%"}, "dielectric constant κ": {"bar": "missed, with an error in a change of 37% (45% among films), against a bar of 15% and 90% for predicting no change", "least_change_taken_as_resolved": "57%"}, "Tauc gap": {"bar": "missed, with an error in a change of 23%, against a bar of 9% and 39% for predicting no change", "least_change_taken_as_resolved": "26%"}, "mean bond length": {"bar": "missed, with an error in a change of 2.7% among films, against a bar of 2% and 22% for predicting no change", "least_change_taken_as_resolved": "4%"}, "mean coordination number": {"bar": "missed, with an error in a change of 13% (15% among films), against a bar of 10% and 69% for predicting no change", "least_change_taken_as_resolved": "17%"}}}, "density_g_per_cm3": {"mean": 9.165, "standard_error": 0.092, "cells": 6}, "youngs_modulus_gpa": {"mean": 141.983, "standard_error": 5.121, "cells": 6}, "refractive_index": {"mean": 2.155, "standard_error": 0.005, "cells": 4}, "static_dielectric_constant": {"mean": 21.054, "standard_error": 0.765, "cells": 4}, "tauc_gap_ev": {"mean": 4.563, "standard_error": 0.074, "cells": 4}, "mean_coordination": {"mean": 6.466, "standard_error": 0.063, "cells": 6}, "mean_bond_length_angstrom": {"mean": 2.18, "standard_error": 0.008, "cells": 6}, "formation_energy_ev_per_atom": {"mean": -3.624, "standard_error": 0.008, "cells": 6}, "reuss_lower_bound_on_youngs_modulus_gpa": 128.764, "neighbours": {"Hf": {"N": {"number": 0.441, "median_distance_angstrom": 2.104}, "O": {"number": 5.804, "median_distance_angstrom": 2.108}}, "La": {"N": {"number": 0.379, "median_distance_angstrom": 2.563}, "O": {"number": 7.448, "median_distance_angstrom": 2.535}}, "N": {"Hf": {"number": 3.435, "median_distance_angstrom": 2.104}, "La": {"number": 0.478, "median_distance_angstrom": 2.563}}, "O": {"Hf": {"number": 2.831, "median_distance_angstrom": 2.108}, "La": {"number": 0.589, "median_distance_angstrom": 2.535}}}, "spectrum": {"note": "Near and below the gap it includes the defect states that so fast a quench leaves.", "photon_energy_ev": [3.6, 4.1, 4.6, 5.1, 5.6, 6.1, 6.6, 7.1, 7.6], "epsilon_2": [0.0, 0.0, 0.08, 0.31, 0.987, 1.805, 2.918, 4.197, 5.026]}, "notes_on_the_results": {"remarks": ["1 of the 6 melts showed Bragg peaks at first, and ended amorphous only when cooled again, faster.", "HSE06's highest filled and lowest empty levels at Γ, which may be a defect's, lie 4.09, 4.50, 4.59, 4.77 eV apart in the cells. It puts the six levels on each side of the gap 0.98 eV further apart, on average, than r²SCAN does.", "Tauc's line is fitted to the cells' mean r²SCAN spectrum of independent electrons, raised by that much, where α is 30,000 to 200,000 cm⁻¹. α first reaches 10,000 cm⁻¹ at 4.90 eV and 100,000 cm⁻¹ at 5.60 eV.", "The cells' own indices are 2.169, 2.155, 2.146, 2.149, and those cells' mean density is 9.247 g/cm³."]}, "run_times": ["melt and quench on the learned potential PET-MAD-S 1.6 (with VASP's single points, to correct its pressure), 6 runs (98 to 103 atoms): 3,872 to 12,545 s each on 4 vCPUs (AMD EPYC, Intel Xeon).", "r²SCAN+rVV10 relaxation in VASP, 6 runs (98 to 103 atoms): 424 to 1,937 s each on 16 vCPUs (AMD EPYC, Intel Xeon).", "r²SCAN response to a field in VASP, 4 runs (98 to 103 atoms): 2,346 to 3,292 s each on 16 vCPUs (AMD EPYC).", "r²SCAN+rVV10 force constants in VASP, 4 runs (98 to 103 atoms): 774 to 2,117 s each on 16 vCPUs (AMD EPYC, Intel Xeon).", "r²SCAN+rVV10 elastic constants in VASP, 6 runs (98 to 103 atoms): 1,191 to 3,426 s each on 16 vCPUs (AMD EPYC, Intel Xeon).", "HSE06 levels in VASP, 4 runs (98 to 103 atoms): 284 to 720 s each on 16 vCPUs (AMD EPYC, Intel Xeon).", "r²SCAN optical spectrum in VASP, 4 runs (98 to 103 atoms): 681 to 1,472 s each on 16 vCPUs (AMD EPYC, Intel Xeon)."]}